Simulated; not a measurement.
{"formula": "La4NiRh", "space_group": "P2_1/m", "property": "electric field gradients and quadrupole couplings", "method": {"name": "r²SCAN", "program": "our DFT code", "known_error": "In our tests on 74 crystals, 83 quadrupole couplings of various elements lay typically 10% from the measured ones, and within 25% four times in five, though small ones can be far off."}, "notes": ["The gradients are for atoms at rest. Vzz is the tensor's principal value of largest size. A coupling is the size of eQVzz/h, for the isotope's tabulated quadrupole moment Q (Stone, IAEA, INDC(NDS)-0833, 2021). A site's number counts its element's sites in the structure's order.", "The gradient at Ni is less sure than the known error says. In our repeats of gradients over 0.3 × 10²¹ V/m² that passed our other checks, our DFT code's and VASP's sizes differed by over a quarter at 17 of 48 sites of Ni and 12 of 44 of Ir, against 4% of all others."], "caution": "Some of these results are doubtful; see the notes after them.", "structure": {"cell": {"a": 6.559, "b": 7.082, "c": 7.783, "beta": 107.36}, "sites": [["La", "2e", 0.049, 0.25, 0.3899], ["La", "2e", 0.0498, 0.25, 0.8853], ["La", "4f", 0.4992, 0.0002, 0.2549], ["Ni", "2e", 0.7251, 0.25, 0.5564], ["Rh", "2e", 0.7444, 0.25, 0.0598]], "relaxed_in": "r²SCAN", "starting_structure": "a calculated one from the Alexandria database"}, "values": {"sites": {"La1": {"Vzz_1e21_V_per_m2": -5.81, "asymmetry": 0.89, "Vzz_axis": "along b", "isotope": "139La", "quadrupole_coupling_size_MHz": 28.9, "highest_NQR_line_MHz": 5.67}, "La2": {"Vzz_1e21_V_per_m2": -6.46, "asymmetry": 0.85, "Vzz_axis": "along b", "isotope": "139La", "quadrupole_coupling_size_MHz": 32.2, "highest_NQR_line_MHz": 6.36}, "La3": {"Vzz_1e21_V_per_m2": 13.1, "asymmetry": 0.31, "Vzz_axis": "at 81° to its shortest bond (to Ni)", "isotope": "139La", "quadrupole_coupling_size_MHz": 65.5, "highest_NQR_line_MHz": 13.9}, "Ni": {"Vzz_1e21_V_per_m2": 5.34, "asymmetry": 0.77, "isotope": "61Ni", "quadrupole_coupling_size_MHz": 20.9, "highest_NQR_line_MHz": 11.4}, "Rh": {"Vzz_1e21_V_per_m2": -11.1, "asymmetry": 0.51}}}, "ground_state": {"method": "r²SCAN", "program": "our DFT code", "energy_above_hull_meV_per_atom": 38, "magnetic_order": "none"}, "notes_on_the_results": {"notes": ["At Ni and Rh, a coarser mesh of k-points may change the gradient by up to a quarter, or by 0.04 × 10²¹ V/m² where it is small.", "Where the asymmetry is near 1, Vzz's sign and axis say little."]}, "run_times": {"this_property": ["Our DFT code, r²SCAN single point with electric field gradients, 2 runs (12 atoms): 23 s (280 k-points) and 36 s (540 k-points) on 16 vCPUs (AMD EPYC)."]}}